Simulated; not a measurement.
{"formula": "SmRu3B2", "space_group": "P6/mmm", "property": "Mössbauer parameters", "of": {"nucleus": "99Ru"}, "method": {"name": "r²SCAN", "program": "our DFT code", "known_error": "In our tests its isomer shifts missed 11 measured ones by 0.06 mm/s on average, of a range of 1.9."}, "notes": ["The parameters are for atoms at rest. Velocities are for the γ ray of 89.4 keV. The coupling is eQVzz, for the excited level's tabulated quadrupole moment Q of +231 mb (Stone, IAEA, INDC(NDS)-0833, 2021).", "The isomer shift is against Ru metal, from the density at the nucleus by a straight line that is fitted to the measured shifts of 11 sites. Four of those are complex ions, which we calculated in salts of our own choice. We haven't compared this nucleus's calculated couplings with measured ones. Any hyperfine field from the 4f moments of Sm is left out.", "Where the asymmetry is near 1, the signs and Vzz's axis say little.", "The remaining notes are on the crystal's structure and ground state.", "Sm is calculated as trivalent, with its 4f electrons held in the core, so their moment and levels are left out. Its PAW file is pslibrary's, regenerated with an added f projector that was set by agreement with VASP."], "structure": {"cell": {"a": 5.51, "c": 3.024}, "sites": [["Sm", "1a", 0, 0, 0], ["Ru", "3g", 0.5, 0, 0.5], ["B", "2c", "1/3", "2/3", 0]], "relaxed_in": "r²SCAN", "starting_structure": "a measured one from the Crystallography Open Database"}, "values": {"sites": {"Ru": {"isomer_shift_mm_per_s": -0.18, "quadrupole_coupling_mm_per_s": -0.51, "Vzz_1e21_V_per_m2": -6.58, "asymmetry": 0.89, "Vzz_axis": "at right angles to c"}}}, "ground_state": {"method": "r²SCAN", "program": "our DFT code", "energy_above_hull_meV_per_atom": 22, "magnetic_order_without_4f_moments": "none"}, "notes_on_the_results": {"notes": ["By Löwdin's projections, Ru's d orbitals hold 7.24 electrons, and dxy + dx²−y² − (dxz + dyz)/2 − dz² is +0.27, with z along the axis of Vzz. These counts move charge from anions to cations, so they compare only between sites with like neighbours, and to about 0.03 electron. A positive imbalance makes Vzz more positive, but uneven p orbitals, which aren't counted, often outweigh it."]}, "run_times": {"this_property": ["Our DFT code, r²SCAN single point with electric field gradients, 2 runs (6 atoms): 18 s (3,024 k-points) and 29 s (6,075 k-points) on 4 vCPUs (AMD EPYC).", "Our DFT code, r²SCAN single point (6 atoms, 1,296 k-points): 13 s on 4 vCPUs (AMD EPYC).", "Together these used 4.0 vCPU-minutes."]}}